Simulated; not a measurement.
{"formula": "Zn2TeS", "space_group": "Cm", "property": "lattice thermal conductivity", "of": {"temperature_K": 300}, "method": {"name": "the phonons' Boltzmann equation with three-phonon, four-phonon and isotope scattering, and wave-like tunnelling between branches, on forces from r²SCAN", "program": "The DFT code, phono3py 4.13 and FourPhonon 1.3, with our own scripts for the force constants", "known_error": "In our test of r²SCAN near 300 K on 44 crystals that are bonded in three dimensions, it lay typically 13% above single crystals' measured values and 50% above polycrystals', and one in ten was off by a factor of 2."}, "notes": ["Te and S are ordered here on sites with like surroundings, over which a real sample may mix them at random. The conductivity is the ordered model's. Scattering by disorder is left out, so the disordered alloy's may be several times lower, above all where it mixes unlike masses.", "The conductivity is a mean over directions, for the perfect lattice as it is at 0 K, whether or not that survives to this temperature.", "The force constants were fitted to the forces in 178 randomly displaced supercells, with Born charges found by perturbation theory with r²SCAN.", "The strongest bonds set the cubic forces' share, which says little of a loosely held atom.", "The carriers' medians are weighted by the heat that each mode carries, and that of the free path needn't be the product of the other two. These medians follow whichever modes still carry the heat, so more scattering can raise them.", "Branches are counted from the lowest at each wavevector.", "The phonons' mesh has 1,350 wavevectors, and a listed mode's share of the heat is that of all its equivalent wavevectors together. The modes nearest Γ also stand for the longer waves that the mesh misses, so their shares, and those of the lowest frequencies, depend on the mesh. The four-phonon rates are sampled at random, so the lifetime and share of a mode that is scattered mostly that way can be far off.", "Tunnelling between branches is in the conductivity, and is left out of the shares of the heat and of the medians.", "The grains' walls are taken to scatter every phonon. The values by axis within one grain have the bulk crystal's tunnelling.", "An element's sites are numbered in the order in which the structure lists them.", "Wavevectors q are in the reciprocal axes of the conventional cell.", "The values leave out spin–orbit coupling.", "The remaining notes are on the crystal's structure and ground state.", "The gap in r²SCAN is typically 20 to 30% too narrow, by our tests."], "values": {"conductivity_W_per_m_K": 11, "conductivity_by_axis_W_per_m_K": {"a": 10, "b": 12, "c": 10}, "principal_conductivities_W_per_m_K": [9.6, 11, 12], "isotopically_pure_conductivity_W_per_m_K": 11, "conductivity_in_100_nm_grains_W_per_m_K": 4.6, "conductivity_by_axis_within_one_100_nm_grain_W_per_m_K": {"a": 4.1, "b": 5.5, "c": 4.3}, "frequency_below_which_heat_is_carried_in_100_nm_grains_cm-1": {"50%": 51, "90%": 109}, "percent_of_heat_by_the_lowest_three_branches_in_100_nm_grains": 70, "lattice_thermal_diffusivity_mm2_per_s": 6.6, "isochoric_heat_capacity_MJ_per_m3_K": 1.64, "heat_carriers": {"median_free_path_nm": 160, "median_speed_km_per_s": 2.1, "median_lifetime_ps": 70, "percent_of_heat_capacity_that_carries_half_the_heat": 1.0}, "frequency_below_which_heat_is_carried_cm-1": {"50%": 40, "90%": 66}, "percent_of_heat_by_frequency_cm-1": {"0 to 20": 11, "20 to 40": 38, "40 to 60": 37, "60 to 80": 7, "80 to 100": 2, "100 to 120": 2, "over 120": 4}, "percent_of_heat_by_branch": {"1": 35, "2": 27, "3": 23, "4": 5, "5": 2, "6": 1, "7 to 24": 7}, "modes_that_carry_the_most_heat": [{"branch": 3, "at": "q = (1/5, 1/15, 0)", "equivalent_wavevectors": 4, "frequency_cm-1": 33, "speed_km_per_s": 4.3, "lifetime_ps": 130, "percent_of_heat": 2.2}, {"branch": 3, "at": "q = (0, 1/15, 0)", "equivalent_wavevectors": 2, "frequency_cm-1": 26, "speed_km_per_s": 4.5, "lifetime_ps": 170, "percent_of_heat": 2.0}, {"branch": 3, "at": "q = (1/5, 1/15, −1/9)", "equivalent_wavevectors": 4, "frequency_cm-1": 36, "speed_km_per_s": 4.1, "lifetime_ps": 130, "percent_of_heat": 1.9}, {"branch": 3, "at": "q = (0, 1/15, 1/9)", "equivalent_wavevectors": 4, "frequency_cm-1": 36, "speed_km_per_s": 4.5, "lifetime_ps": 91, "percent_of_heat": 1.8}, {"branch": 1, "at": "q = (1/5, 1/15, 0)", "equivalent_wavevectors": 4, "frequency_cm-1": 16, "speed_km_per_s": 2.6, "lifetime_ps": 250, "percent_of_heat": 1.6}, {"branch": 3, "at": "q = (0, 0, 1/9)", "equivalent_wavevectors": 2, "frequency_cm-1": 24, "speed_km_per_s": 4.6, "lifetime_ps": 120, "percent_of_heat": 1.4}, {"branch": 3, "at": "q = (1/5, 0, 0)", "equivalent_wavevectors": 2, "frequency_cm-1": 25, "speed_km_per_s": 4.8, "lifetime_ps": 120, "percent_of_heat": 1.4}, {"branch": 3, "at": "q = (1/5, 0, 1/9)", "equivalent_wavevectors": 2, "frequency_cm-1": 33, "speed_km_per_s": 4.1, "lifetime_ps": 170, "percent_of_heat": 1.2}], "heat_capacity_weighted_anharmonic_linewidth_percent_of_frequency": 1.7, "cubic_forces_at_classical_thermal_displacements_percent_of_harmonic": 21, "four_phonon_percent_of_heat_carrying_phonons_scattering": 15, "tunnelling_percent_of_conductivity": 1}, "structure": {"cell": {"a": 13.464, "b": 4.078, "c": 7.037, "beta": 100.39}, "sites": [["Zn", "2a", 0, 0, 0], ["Zn", "2a", 0.2278, 0, 0.748], ["Zn", "2a", 0.4718, 0, 0.4433], ["Zn", "2a", 0.7437, 0, 0.2031], ["Te", "2a", 0.4256, 0, 0.7915], ["Te", "2a", 0.6692, 0, 0.5256], ["S", "2a", 0.1784, 0, 0.0482], ["S", "2a", 0.921, 0, 0.275]], "relaxed_in": "r²SCAN", "starting_structure": "a calculated one from the Alexandria database"}, "ground_state": {"method": "r²SCAN", "program": "dft", "energy_above_hull_meV_per_atom": 50, "magnetic_order": "none"}, "notes_on_the_results": {"notes": ["The direction of the lowest principal value lies 36° from the normal to b and c.", "The conductivity would be 20% higher without four-phonon scattering, and unchanged in the relaxation-time approximation.", "Our own correction for the longest sound waves, which phono3py's mesh samples poorly, gives 11% of the conductivity.", "By the fitted force constants, the lowest optical mode at Γ is 49 cm⁻¹, moving the atoms mostly along b, with 57% of its kinetic energy on Te (34% on Te2 and 23% on Te1) and 41% on Zn (21% on Zn2 and 14% on Zn1); and the lowest mode of the waves that double the cell, at the zone-boundary point q = (1, 0, 0), is 40 cm⁻¹, moving the atoms mostly along b, with 58% of its kinetic energy on Te (56% on Te2) and 40% on Zn (34% on Zn2). Under 40 cm⁻¹ the fit can be off by tens of cm⁻¹, and can hide a weak instability.", "A separate calculation of its harmonic spectrum, by frozen waves, found no imaginary mode at its own wavevectors."]}, "run_times": {"this_property": ["Drawing of randomly displaced supercells: 2 s on 4 vCPUs (AMD EPYC).", "r²SCAN single point, 96 runs: from 7 s (40 atoms, 8 k-points) to 25 s (40 atoms, 3×3×3 k-mesh) on 16 vCPUs (AMD EPYC), summing to 18 min.", "r²SCAN single point, 86 runs: from 14 s (24 atoms, 2×2×2 k-mesh) to 63 s (32 atoms, 2×2×2 k-mesh) on 4 vCPUs (AMD EPYC), summing to 39 min.", "r²SCAN DFPT permittivity and Born charges with their ground state (8 atoms, 80 k-points, 640-point k-mesh for the density and further k-points of its own for the field's response): 1.8 min on 16 vCPUs (AMD EPYC).", "phono3py and FourPhonon, phonon Boltzmann transport with three-phonon scattering and randomly sampled four-phonon processes, after a fit of force constants to given forces (8 atoms, 1,350 three-phonon q-points): 5.7 min on 16 vCPUs (AMD EPYC).", "Together these used 9.5 vCPU-hours."]}}